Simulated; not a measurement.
{"formula": "La2CuIn3", "space_group": "Pmm2", "property": "plasma frequency and Fermi velocity", "method": {"name": "r²SCAN", "program": "The DFT code and BoltzTraP2 26.3.1", "known_error": "In our tests on 28 metals, its plasma frequencies missed the measured ones by 13% in the median and were mostly too high, most of all in the magnets Fe and FeSn, at 1.7 and 2.6 times the measured."}, "notes": ["BoltzTraP2 interpolated the bands from 230 irreducible k-points. The sums over the Fermi surface are at 300 K, without spin–orbit coupling. The plasma frequency is Drude's, unscreened. All electrons are taken to have one mean free path λ, which isn't calculated. Correlations that make electrons heavier are left out.", "These are the figures of the magnetic order that is given, and can change much with that order."], "caution": "The crystal's structure or ground state is in some doubt; see the notes after the results.", "values": {"plasma_frequency_eV": 3.33, "rms_fermi_velocity_1e5_m_per_s": 4.38, "resistivity_times_mean_free_path_1e-16_ohm_m2": 21.2, "lowest_plasma_frequency_eV": 2.57, "highest_plasma_frequency_eV": 4.34, "resistivity_times_mean_free_path_along_best_axis_1e-16_ohm_m2": 11.7, "resistivity_times_mean_free_path_along_worst_axis_1e-16_ohm_m2": 41.4, "spin_polarisation_of_current_percent": -10}, "structure": {"cell": {"a": 3.978, "b": 4.818, "c": 8.38}, "sites": [["La", "1a", 0, 0, 0], ["La", "1b", 0, 0.5, 0.4822], ["Cu", "1c", 0.5, 0, 0.3168], ["In", "1c", 0.5, 0, 0.6373], ["In", "1d", 0.5, 0.5, 0.1704], ["In", "1d", 0.5, 0.5, 0.8244]], "relaxed_in": "r²SCAN", "starting_structure": "a calculated one from the Alexandria database"}, "ground_state": {"method": "r²SCAN", "program": "dft", "energy_above_hull_meV_per_atom": 28, "magnetic_order": "ferromagnetic", "kind_of_order_is_decided_in_this_method": false}, "notes_on_the_results": {"notes": ["The plasma frequency is 4.34 eV along a, 2.79 along b and 2.57 along c, with a root mean square of 3.33.", "The resistivity times λ is 11.7 × 10⁻¹⁶ Ω m² along a, 31.5 along b and 41.4 along c, with a harmonic mean of 21.2.", "The mean plasma frequency is 2.24 eV for the majority spin and 2.47 eV for the minority spin, which add in squares. In these sums the two spins have 0.29 and 0.30 states per eV and atom, with root-mean-square velocities of 4.18 and 4.57 × 10⁵ m/s. With one relaxation time, the current's spin polarisation is 10%, in favour of the minority spin.", "The remaining notes are on the crystal's structure and ground state.", "The magnetic order is undecided, since the lowest states are too close to rank with confidence. DFT often gives a metal weak moments that the real one lacks, so this one's may not be real."]}, "run_times": {"this_property": ["r²SCAN single point with band energies, 3 runs (6 atoms, 550 k-points, spin-polarised): from 28 s (bands at 92 k-points) to 48 s (bands at 320 k-points) on 16 vCPUs (AMD EPYC), summing to 1.8 min.", "BoltzTraP2, band interpolation and Boltzmann transport, 2 runs (6 atoms, 9 bands): 6 s (92 irreducible k-points) and 6 s (230 irreducible k-points) on 4 vCPUs (Intel Xeon).", "Together these used 30 vCPU-minutes."]}}